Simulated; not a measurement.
{"title": "Y dissolved in Mo₃Si", "series": ["Guests in Mo₃Si, on the Mo site", "Guests in Mo₃Si, on the Si site", "Y in silicides, on a metal's site", "Y in silicides, on a non-metal's site"], "method": "Plane-wave PAW DFT in our DFT code, in a neutral periodic cell of the ideal crystal, of fixed size, at 0 K, with no zero-point energy or spin–orbit coupling. The learned potential PET-MAD-S 1.6 proposed starting structures, and gives none of the values. r²SCAN relaxed them with quicker settings: a 2×2×2 k-mesh, a smearing of 0.2 eV, coarser grids, larger cores for a host's late metals, and plane waves that fade out around 390 eV. r²SCAN's energies are single points at those structures, on a 5×5×5 mesh (interpolated from a coarser one) with that cutoff at 450 eV and a search for lower electronic and magnetic states, and are extrapolated from a smearing of 0.1 eV to none. PBEsol, RPBE and optB86b-vdW gave single points on the coarse mesh, with spin only where r²SCAN has moments and with those structures stretched to each one's own lattice, and take r²SCAN's correction for the mesh.", "definitions": "A solution energy is that of putting one guest atom in the crystal, and is positive where that costs energy. The guest comes from hexagonal close-packed Y. A removed host atom goes to a reservoir at either of two limits. Each is where the host meets that pure element (body-centred cubic Mo; diamond-cubic Si) or, if that comes first, where the other element's vacancies cost nothing. Each method has its own limits, which are named as in r²SCAN. These are outer bounds, which ignore antisites, the host's other compounds and any that the guest would form. A relaxation volume is by how much the defect would swell a free crystal, from the cell's pressure. The strain energy is roughly what that swelling would take off the solution energy, and hasn't been taken off. A route's highest saddle includes the making of any vacancy, and so is its activation energy in equilibrium, along its easiest direction. Routes and sites that aren't listed aren't compared, and may be lower.", "known_errors": "These solution energies haven't been checked against measurements. In compounds, activation energies were on average 51% off the measured ones, and 9 of 10 were too high. That misses our mark for the values. In tests, a final mesh 1.6 times as dense moved 9 solution energies by 0.03 eV on average (0.9% of their size, and 0.06 eV at most). Cells of twice the size moved 15 solution energies by 0.05 eV on average (1.4% of their size, and 0.19 eV at most). VASP in our DFT code's place moved 9 solution energies by 0.01 eV on average (0.3% of their size, and 0.03 eV at most).", "host": {"name": "Mo₃Si", "structure": "Cr₃Si type (A15)", "space_group": "Pm-3n (223)", "r²SCAN lattice constants, Å": [4.884, 4.884, 4.884], "r²SCAN bulk modulus, GPa": 264, "supercell": "128 sites, at least 13.81 Å from their images", "formation energy, eV per atom": {"r²SCAN": -0.33, "PBEsol": -0.37, "RPBE": -0.31, "optB86b-vdW": -0.31}, "r²SCAN mean Bader charges, e": {"Mo": 0.21, "Si": -0.62}, "r²SCAN chemical potentials, in eV from the pure elements'": {"Mo-rich": {"Mo": 0.0, "Si": -1.32}, "Si-rich": {"Mo": -0.44, "Si": 0.0}}}, "sites": {"on the Mo site": {"solution energy, eV": {"against pure Mo": {"r²SCAN": 1.77, "PBEsol": 1.59, "RPBE": 1.72, "optB86b-vdW": 1.48}, "Mo-rich": {"r²SCAN": 1.77, "PBEsol": 1.59, "RPBE": 1.72, "optB86b-vdW": 1.48}, "Si-rich": {"r²SCAN": 1.33, "PBEsol": 1.1, "RPBE": 1.31, "optB86b-vdW": 1.08}}, "agreement": "r²SCAN, PBEsol, RPBE and optB86b-vdW put its value against pure Mo from 1.48 to 1.77 eV, a spread of 16% of r²SCAN's value.", "in r²SCAN": {"guest's nearest atoms' distances, Å": {"Mo": [2.5, 2.5, 3.04, 3.04, 3.04, 3.04, 3.04, 3.04, 3.04, 3.04], "Si": [2.8, 2.8, 2.8, 2.8]}, "guest's Bader charge, e": 1.2, "guest's Bader volume, Å³": 12.3, "guest's moment, μB": 0.0, "relaxation volume, Å³": 8.6, "those distances in the perfect crystal, Å": {"Mo": [2.44, 2.44, 2.99, 2.99, 2.99, 2.99, 2.99, 2.99, 2.99, 2.99], "Si": [2.73, 2.73, 2.73, 2.73]}, "guest's distance from the site, Å": 0.0, "largest move of a host atom, Å": 0.07, "strain energy of the fixed cell, eV": 0.03, "atoms around the guest (x y z from it, Å)": "Mo 2.50 0.00 0.00; Mo -2.50 0.00 0.00; Si 1.25 2.50 0.00; Si 1.25 -2.50 0.00; Si -1.25 0.00 -2.51; Si -1.25 0.00 2.51; Mo -1.24 -2.49 -1.23; Mo 1.24 1.23 -2.49; Mo -1.24 -2.49 1.23; Mo -1.24 2.49 -1.23; Mo 1.24 -1.23 -2.49; Mo -1.24 2.49 1.23; Mo 1.24 1.23 2.49; Mo 1.24 -1.23 2.49"}}, "on the Si site": {"solution energy, eV": {"against pure Si": {"r²SCAN": 4.55, "PBEsol": 4.48, "RPBE": 4.28, "optB86b-vdW": 4.1}, "Mo-rich": {"r²SCAN": 3.22, "PBEsol": 3.0, "RPBE": 3.05, "optB86b-vdW": 2.88}, "Si-rich": {"r²SCAN": 4.55, "PBEsol": 4.48, "RPBE": 4.28, "optB86b-vdW": 4.1}}, "agreement": "r²SCAN, PBEsol, RPBE and optB86b-vdW put its value against pure Si from 4.10 to 4.55 eV, a spread of 10% of r²SCAN's value.", "in r²SCAN": {"guest's nearest atoms' distances, Å": {"Mo": [2.84, 2.84, 2.84, 2.84, 2.84, 2.84, 2.84, 2.84, 2.84, 2.84, 2.84, 2.84]}, "guest's Bader charge, e": 1.21, "guest's Bader volume, Å³": 12.5, "guest's moment, μB": 0.0, "relaxation volume, Å³": 13.4, "those distances in the perfect crystal, Å": {"Mo": [2.73, 2.73, 2.73, 2.73, 2.73, 2.73, 2.73, 2.73, 2.73, 2.73, 2.73, 2.73]}, "guest's distance from the site, Å": 0.0, "largest move of a host atom, Å": 0.12, "strain energy of the fixed cell, eV": 0.08, "atoms around the guest (x y z from it, Å)": "Mo 1.24 0.00 -2.55; Mo -1.24 0.00 -2.56; Mo -1.24 0.00 2.56; Mo 1.24 0.00 2.56; Mo -2.56 -1.24 0.00; Mo 0.00 -2.56 -1.24; Mo 0.00 2.56 -1.24; Mo 0.00 -2.56 1.24; Mo 2.56 1.24 0.00; Mo -2.56 1.24 0.00; Mo 0.00 2.56 1.24; Mo 2.56 -1.24 0.00"}}}, "compared": {"Mo-rich": {"lowest of these sites": {"r²SCAN": "Mo site", "PBEsol": "Mo site", "RPBE": "Mo site", "optB86b-vdW": "Mo site"}, "each route's highest saddle over the guest on its lowest site, eV": {"by Mo vacancies": {"r²SCAN": 4.97, "PBEsol": 5.06, "RPBE": 4.5, "optB86b-vdW": 4.74}}}, "Si-rich": {"lowest of these sites": {"r²SCAN": "Mo site", "PBEsol": "Mo site", "RPBE": "Mo site", "optB86b-vdW": "Mo site"}, "each route's highest saddle over the guest on its lowest site, or in a pair with a vacancy where that lies lower, eV": {"by Mo vacancies": {"r²SCAN": 4.54, "PBEsol": 4.57, "RPBE": 4.22, "optB86b-vdW": 4.33}}, "such a pair's depth under the lowest site, with its vacancy paid for and with no clusters, eV": {"on Mo sites": {"r²SCAN": 0.02, "PBEsol": -0.14, "RPBE": 0.13, "optB86b-vdW": -0.08}}}}, "run_times": ["r²SCAN relaxation of the perfect supercell, in our DFT code (128 atoms): 153 s on 16 vCPUs (Intel Xeon).", "r²SCAN single points at the full cutoff, on the fine mesh with a search for lower electronic states, and on the coarse mesh, in our DFT code, 3 runs (128 atoms): 40 to 50 s each on one H100.", "single points in PBEsol, RPBE, optB86b-vdW, in our DFT code, 3 runs (128 atoms): 11 to 12 s each on one H100.", "relaxations of a reference crystal or molecule in each functional, in our DFT code, 8 runs (1 to 8 atoms): 5 to 21 s each on 8 vCPUs (AMD EPYC).", "a search for single sites' forms with the learned potential PET-MAD-S 1.6, which only proposes structures, 2 runs (128 atoms): 85 to 98 s each on 4 vCPUs (AMD EPYC).", "r²SCAN relaxations of one site, in our DFT code, 2 runs (128 atoms): 139 to 147 s each on 8 vCPUs (AMD EPYC 9755)."]}